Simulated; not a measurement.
{"formula": "Pd4CuAu3", "space_group": "I4/mmm", "property": "Mössbauer parameters", "of": {"nucleus": "197Au"}, "method": {"name": "r²SCAN", "program": "dft", "known_error": "Those of linear gold(I) were 11 to 38% too small, and those of square-planar gold(III) up to 1.9 mm/s off, most of all where the measured one is near zero."}, "notes": ["Spin–orbit coupling is left out, which can move the gradients at and beside Au. In our tests it moved some heavy elements' by next to nothing, and Bi's in Bi₂Se₃ by over half."], "caution": "Some of these results are doubtful; see the notes after them.", "values": {"sites": {"Au1": {"isomer_shift_mm_per_s": null, "quadrupole_splitting_mm_per_s": -0.66, "Vzz_1e21_V_per_m2": -6.23, "asymmetry": 0, "Vzz_axis": "along c"}, "Au2": {"isomer_shift_mm_per_s": null, "quadrupole_splitting_mm_per_s": 0.01}}}, "structure": {"cell": {"a": 3.96, "c": 15.802}, "sites": [["Pd", "8g", 0, 0.5, 0.1203], ["Cu", "2a", 0, 0, 0], ["Au", "2b", 0, 0, 0.5], ["Au", "4e", 0, 0, 0.25]], "relaxed_in": "r²SCAN", "starting_structure": "a calculated one from the Alexandria database"}, "ground_state": {"method": "r²SCAN", "program": "dft", "energy_above_hull_meV_per_atom": 20, "magnetic_order": "none"}, "notes_on_the_results": {"notes": ["The parameters are for atoms at rest. Velocities are for the γ ray of 77.3 keV. The splitting has the sign of eQVzz, for the ground level's tabulated quadrupole moment Q of +547 mb (Stone, IAEA, INDC(NDS)-0833, 2021). A site's number counts its element's sites in the structure's order.", "At Au1 the isomer shift comes out as +1.45 mm/s.", "At Au2 the isomer shift comes out as +0.33 mm/s.", "At Au2, a coarser mesh of k-points changes the quadrupole splitting by 0.01 mm/s.", "So its gradient, in 10²¹ V/m², isn't given as a value: Vzz = +0.135 along c and η = 0.", "By Löwdin's projections in the DFT code, Au1's d orbitals hold 9.72 electrons, and dxy + dx²−y² − (dxz + dyz)/2 − dz² is 0.00, with z along the axis of Vzz; Au2's d orbitals hold 9.73 electrons, and dxy + dx²−y² − (dxz + dyz)/2 − dz² is −0.01, with z along the axis of Vzz. These counts move charge from anions to cations, so they compare only between sites with like neighbours, and to about 0.03 electron. A positive imbalance makes Vzz more positive, but uneven p orbitals, which aren't counted, often outweigh it.", "The isomer shift is against a source in Pt, from the density at the nucleus by a straight line that is fitted to the measured shifts of 12 sites. It misses those by nearly a fifth of their range, so the shift isn't given as a value."]}, "run_times": {"this_property": ["r²SCAN single point with electric field gradients (8 atoms, 3,087 k-points): 1.8 min on 4 vCPUs (Intel Xeon).", "r²SCAN single point with electric field gradients on a coarser k-mesh as a check (8 atoms, 1,600 k-points): 29 s on 4 vCPUs (Intel Xeon).", "r²SCAN single point (8 atoms, 800 k-points): 35 s on 4 vCPUs (AMD EPYC).", "Together these used 11 vCPU-minutes."]}}